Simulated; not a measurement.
{"formula": "TaMo2B4", "space_group": "Immm", "property": "Bader charges", "method": {"name": "r²SCAN, with Bader's analysis of the density", "program": "our DFT code", "known_error": "In our tests on over 100 crystals, our DFT code's and VASP's mean charges of an element differed by 0.01 e in the median, and by about 0.3 e at most, in perchlorates, where our DFT code's match a calculation with all the electrons."}, "notes": ["Sites are numbered by element in the order of the structure's list, and are given only where an element's atoms differ by 0.05 e or more.", "A Bader charge is not an oxidation state: in a salt it's usually smaller, and in an alloy it also counts how the atoms share the space.", "Our own script averages the atoms' charges, and gives any maximum of the density on a bond between two like atoms of a non-metal or metalloid to those atoms.", "Electrons between the atoms, as in an electride, count as an atom's unless the density has a maximum there.", "The values leave out spin–orbit coupling."], "structure": {"cell": {"a": 3.086, "b": 3.192, "c": 13.914}, "sites": [["Ta", "2a", 0, 0, 0], ["Mo", "4j", 0.5, 0, 0.1853], ["B", "4i", 0, 0, 0.4344], ["B", "4j", 0.5, 0, 0.3658]], "relaxed_in": "r²SCAN", "starting_structure": "a calculated one, made by putting other elements into a structure from the Materials Project or the Crystallography Open Database and relaxing it with the learned potential PET-OMat"}, "values": {"mean_charges_e": {"Ta": 1.6, "Mo": 0.73, "B": -0.76}, "charges_of_unlike_sites_e": {"B1": -0.8, "B2": -0.73}, "mean_basin_volumes_Å3": {"Ta": 10.9, "Mo": 12.8, "B": 8.0}}, "ground_state": {"method": "r²SCAN", "program": "our DFT code", "energy_above_hull_meV_per_atom": 17, "magnetic_order": "none"}, "run_times": {"this_property": ["Our DFT code, r²SCAN single point with Bader charges (7 atoms, 1,280 k-points): 23 s on 4 vCPUs (AMD EPYC)."]}}